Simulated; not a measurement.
{"formula": "AgSnGeO5", "space_group": "C2/c", "property": "orbital make-up of the electronic states", "method": {"name": "r²SCAN, with Löwdin's projections of the states", "program": "our DFT code", "known_error": "In our tests on 61 crystals, our DFT code and VASP agreed within 0.05 eV on a centre and 1 point on a share nine times in ten, but another choice of orbitals often changes a share by 10 to 60% of itself, and typically moves a centre by 0.1 eV, or by 0.3 for an early metal's d and 0.7 for a metal's p."}, "notes": ["Our DFT code projects the states on free atoms' orbitals, made orthogonal by Löwdin's method, and our own script averages over energy, so counts and shares are approximate.", "A shell's centre is the mean energy of the middle 80% of its filled states, over all its element's atoms, and its marks are the means around their 10% and 90% points. Its count includes its share of the bonds, so a formally empty shell has one too.", "What a shell has below the lowest energy that is counted, as in the 2s bands of N, O and F, is left out, so its count can be short.", "Energies are from the valence-band top, and states are counted down to −12 eV, or −17 for Sn 5s and Ge 4s. A shell may have gaps between its marks, so its centre is a mean and needn't be a level. Weight in a distant band can pull a mark far out, and the centre too.", "The shares of the highest filled and the lowest empty state are means over any states that are degenerate with them. Those within 0.3 eV can differ, since a flatter band nearby can outweigh that state.", "The rest of the states lies in shells that aren't named, such as most elements' outer s, or in no orbital, as between the atoms. Most metals' empty p shells aren't projected on, so their neighbours' counts and shares take in part of that weight.", "These states are calculated without spin–orbit coupling, which would split Sn 5p.", "The remaining notes are on the crystal's structure and ground state.", "r²SCAN can choose the wrong magnetic order, or give one to a crystal that really has none."], "caution": "The crystal's structure or ground state is in some doubt; see the notes after the results.", "values": {"filled_shells": {"Ag 4d": {"electrons_per_atom": 9.4, "centre_eV": -2.63, "lower_mark_eV": -4.6, "upper_mark_eV": -0.9}, "Sn 5s": {"electrons_per_atom": 0.6, "centre_eV": -7.06, "lower_mark_eV": -8.4, "upper_mark_eV": -4.2}, "Sn 5p": {"electrons_per_atom": 0.9, "centre_eV": -4.43, "lower_mark_eV": -6.5, "upper_mark_eV": -1.9}, "Ge 4s": {"electrons_per_atom": 0.5, "centre_eV": -7.59, "lower_mark_eV": -8.4, "upper_mark_eV": -5.0}, "Ge 4p": {"electrons_per_atom": 1.0, "centre_eV": -4.41, "lower_mark_eV": -6.1, "upper_mark_eV": -2.2}, "O 2p": {"electrons_per_atom": 5.0, "centre_eV": -2.79, "lower_mark_eV": -6.1, "upper_mark_eV": -0.7}}, "shares_within_0.3_eV_of_the_valence_band_top_percent": {"O 2p": 61, "Ag 4d": 33, "Sn 5p": 1, "the rest": 4}, "shares_within_0.3_eV_of_the_conduction_band_bottom_percent": {"O 2p": 48, "Ag 4d": 45, "Sn 5p": 1, "Ge 4p": 1, "the rest": 5}, "shares_of_the_highest_filled_state_percent": {"O 2p": 64, "Ag 4d": 32, "Sn 5p": 1, "Ge 4p": 1, "the rest": 3}, "shares_of_the_lowest_empty_state_percent": {"Ag 4d": 47, "O 2p": 45, "Sn 5p": 2, "Ge 4s": 1, "the rest": 5}}, "structure": {"cell": {"a": 6.484, "b": 9.037, "c": 7.499, "beta": 113.47}, "sites": [["Ag", "4e", 0, 0.3231, 0.25], ["Sn", "4a", 0, 0, 0], ["Ge", "4e", 0, 0.6863, 0.25], ["O", "4e", 0, 0.0886, 0.25], ["O", "8f", 0.1372, 0.1957, 0.6425], ["O", "8f", 0.1783, 0.4298, 0.9305]], "relaxed_in": "r²SCAN", "starting_structure": "a calculated one from the Alexandria database"}, "ground_state": {"method": "r²SCAN", "program": "our DFT code", "energy_above_hull_meV_per_atom": 62, "magnetic_order": "antiferromagnetic"}, "notes_on_the_results": {"notes": ["The remaining notes are on the crystal's structure and ground state.", "Without a U, the gap in r²SCAN of a compound with moments on an open d shell can be several times too narrow."]}, "run_times": {"this_property": ["Our DFT code, r²SCAN single point with density of states (32 atoms, 100 k-points, 480-point k-mesh for the density of states, spin-polarised): 1.7 min on 16 vCPUs (AMD EPYC)."]}}